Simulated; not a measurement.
{"formula": "Li3CrPu2S6", "space_group": "C2/m", "property": "effective masses", "method": {"name": "r²SCAN without spin–orbit coupling or phonons, as the bare bands' conductivity masses, averaged over each edge's carriers at 300 K", "program": "The DFT code and BoltzTraP2 26.3.1"}, "notes": ["A carrier's mass is the harmonic mean over directions.", "The distance to the next band is the least at one k-point, among the states within 0.1 eV of the edge.", "The moments are held in their order, which a real crystal may have lost at 300 K. Another order, even of nearly the same energy, can halve or double a heavy mass.", "Values are capped at 50 mₑ. A heavier mass is only rough, and the interpolation's noise can make it far too light.", "In reality an actinide's 5f bands are much changed by spin–orbit coupling and by correlation, which are left out, so the figures for any edge that is made of them are only a rough guide.", "The remaining notes are on the crystal's structure and ground state.", "A partly filled 5f shell has several states in r²SCAN, and a calculation can end in one that is up to 0.1 eV per atom above the lowest, with another gap and another ranking of the magnetic orders.", "r²SCAN puts the filled 5f levels of plutonium too high and the empty ones too low, so the real gap may be much wider than r²SCAN's.", "r²SCAN can choose the wrong magnetic order, or give one to a crystal that really has none."], "caution": "Some of these results are doubtful; see the notes after them.", "values": {"electron_mass_mₑ": 3.4, "electron_masses_by_direction_mₑ": {"along b": 2.0, "along a": 2.6, "normal to the ab plane": "over 50"}, "electron_density_of_states_mass_mₑ": 3.5, "effective_density_of_conduction_states_at_300_K_per_cm3": 1.7e+20, "distance_to_the_next_conduction_band_of_its_spin_eV": 0.18, "hole_mass_mₑ": 4.1, "hole_masses_by_direction_mₑ": {"along a": 1.7, "along b": 6.9, "normal to the ab plane": "over 50"}, "hole_density_of_states_mass_mₑ": 4.3, "effective_density_of_valence_states_at_300_K_per_cm3": 2.2e+20, "distance_to_the_next_valence_band_of_its_spin_eV": 0.03}, "structure": {"cell": {"a": 6.721, "b": 11.607, "c": 6.462, "beta": 109.39}, "sites": [["Li", "2a", 0, 0, 0], ["Li", "4g", 0, 0.3568, 0], ["Cr", "2d", 0, 0.5, 0.5], ["Pu", "4h", 0, 0.1697, 0.5], ["S", "4i", 0.2722, 0, 0.7324], ["S", "8j", 0.229, 0.3501, 0.7457]], "relaxed_in": "r²SCAN", "starting_structure": "a calculated one from the Alexandria database"}, "ground_state": {"method": "r²SCAN", "program": "dft", "energy_above_hull_meV_per_atom": 54, "magnetic_order": "antiferromagnetic", "kind_of_order_is_decided_in_this_method": false}, "notes_on_the_results": {"notes": ["Electrons: 2.02 mₑ along b, 2.60 along a and 480 normal to the ab plane, with a harmonic mean of 3.40. Their density-of-states mass, with all bands and valleys, is 3.52 mₑ. At the edge's own wavevector, the next band of its spin lies 0.29 eV higher. Among the states within 0.1 eV of the edge, that vertical distance falls to about 0.18 eV.", "Holes: 1.71 mₑ along a, 6.86 along b and 2000 normal to the ab plane, with a harmonic mean of 4.09. Their density-of-states mass, with all bands and valleys, is 4.25 mₑ. At the edge's own wavevector, the next band of its spin lies 0.07 eV lower. Among the states within 0.1 eV of the edge, that vertical distance falls to about 0.03 eV.", "The gap of these bands, 0.51 eV, is well under HSE06's, 1.76, so their edges may be other states than the real ones, or have other shapes.", "The real crystal may be a metal, without these band edges.", "The magnetic cell is twice as large as the crystal's primitive cell. That folds the bands, so the next band can be the same one, brought from another wavevector.", "The remaining notes are on the crystal's structure and ground state.", "The ground state's moments on plutonium are the spins alone, without the orbital moments that spin–orbit coupling brings. The real moments on plutonium, and their order, may be quite different, or they may vanish.", "The magnetic order is undecided, since the states that were compared may fill their orbitals differently.", "In rougher runs, whose k-points may differ, another magnetic order lies only 0.8 meV per Cr or Pu atom above the one that is given, and has a gap in r²SCAN that is about 0.3 eV wider.", "An earlier run with moments ended about 23 meV per atom below the ground state that is given, in a state of the electrons that the final runs didn't find again. So the crystal's energy is probably too high by about that, and the differences between its magnetic orders are in doubt."], "on_the_method": {"known_error": "We have no test on magnets or on bands as narrow as its electrons' and holes', whose masses depend strongly on the functional, and whose real carriers often hop as small polarons."}}, "run_times": {"this_property": ["r²SCAN single point with band energies, 5 runs (24 atoms, 96 k-points, spin-polarised): from 2.1 min (bands at 44 k-points) to 5.0 min (bands at 320 k-points) on 16 vCPUs (Intel Xeon), summing to 17 min.", "BoltzTraP2, band interpolation and Boltzmann transport (24 atoms, 20 bands, 346 irreducible k-points): 6 s on 4 vCPUs (AMD EPYC).", "Together these used 4.6 vCPU-hours."]}}